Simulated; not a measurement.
{"formula": "Ca4Sb2S", "space_group": "I-42d", "property": "piezoelectric response", "method": {"name": "r²SCAN+rVV10, from the Berry phases and stresses of strained cells, the Born charges and the vibrations at Γ, at 0 K, with the response to a field in r²SCAN", "program": "dft", "known_error": "In our tests of r²SCAN on three crystals like wurtzite, d₃₃ was 2 to 20% from the measured one, and a soft crystal's coefficients, or those whose electrons' and atoms' parts largely cancel, can be much further off."}, "notes": ["The coefficients are the independent ones of one domain, in Voigt's notation, with x along a and y in the plane of a and b. e is for a held strain, and d for a free crystal. Both change sign in the inverted crystal.", "The values leave out spin–orbit coupling.", "The remaining notes are on the crystal's structure and ground state.", "The gap in r²SCAN+rVV10 is typically 20 to 30% too narrow, by our tests.", "With spin–orbit coupling a gap in r²SCAN+rVV10 is usually too narrow, so it needn't be nearer the real one than the gap without."], "structure": {"cell": {"a": 9.103, "c": 9.419}, "sites": [["Ca", "16e", 0.071, 0.1903, 0.3041], ["Sb", "8d", 0.3724, 0.25, 0.125], ["S", "4a", 0, 0, 0]], "relaxed_in": "r²SCAN+rVV10", "starting_structure": "a calculated one from the Materials Project"}, "values": {"largest_longitudinal_e_C_per_m2": 0.68, "largest_longitudinal_d_pC_per_N": 17.4, "largest_shear_d_pC_per_N": 57.8, "size_of_hydrostatic_d_pC_per_N": 0.0, "largest_longitudinal_g_mV_m_per_N": 72.1, "largest_thickness_coupling_k2_percent": 3.3, "largest_shear_thickness_coupling_k2_percent": 10.6, "largest_clamped_film_e31f_C_per_m2": 1.52, "largest_harvesting_figure_GPa": 6.4, "e_C_per_m2": {"e14": 0.22, "e36": 1.34}, "d_pC_per_N": {"d14": 16.3, "d36": 57.8}, "elastic_constants_GPa": {"C11": 85.7, "C12": 31.0, "C13": 18.7, "C33": 69.5, "C44": 13.5, "C66": 23.2}}, "ground_state": {"method": "r²SCAN+rVV10", "program": "dft", "energy_above_hull_meV_per_atom": 68, "magnetic_order": "none"}, "notes_on_the_results": {"notes": ["The longitudinal e is largest in size along (x, y, z) = (0.58, 0.58, 0.58), at +0.68 C/m². Of that, +0.10 comes from the electrons with the atoms held, and +0.58 from the atoms' shifts, to which the vibration at 50 cm⁻¹ (56% S, 23% Sb and 21% Ca, by kinetic energy) gives +0.50.", "A plate's most nearly longitudinal thickness vibration has a coupling k² of up to 3.3%, with the plate's normal along (x, y, z) = (0.57, 0.57, 0.58). Along it, the static permittivity with the cell held is 27.3, and the stiffness against stretching is 64 GPa. A shear thickness vibration's k² is up to 10.6%, with the normal along (x, y, z) = (0.74, 0.00, 0.67). Its motion is along (x, y, z) = (0.00, 1.00, 0.00), with an e of 0.78 C/m² in size and a stiffness at zero field of 18.8 GPa. The static permittivity along that normal is 30.3.", "In a film that its substrate holds in the plane, the transverse coefficient e₃₁,f, which is the charge on its faces for a stretch in the plane, is up to 1.52 C/m² in size, with the film's normal along (x, y, z) = (0.31, 0.31, 0.90). With that normal, e₃₁,f is −1.52 C/m² for a stretch along (x, y, z) = (0.71, −0.71, 0.00), against +0.47 for one across that. Of the −1.52, −0.10 comes from the electrons with the atoms held, and −1.42 from the atoms' shifts, which follow the vibration at 50 cm⁻¹ (56% S, 23% Sb and 21% Ca, by kinetic energy). The harvesting figure e₃₁,f²/ε is up to 6.4 GPa, with the normal along (x, y, z) = (0.40, 0.40, 0.82), where e₃₁,f is 1.48 C/m² in size and the film's relative permittivity is 38.6.", "In size, the largest longitudinal d is 17.4 pC/N, along (x, y, z) = (0.58, 0.58, 0.58). The largest voltage coefficient g of a plate with electrodes on its faces, which is d over the free crystal's permittivity, both along its normal, is 72.1 mV m/N, along (x, y, z) = (0.64, 0.64, 0.43). The largest shear coefficient of any cut is 57.8 pC/N in size, with the field along c, and the shear in the plane normal to the field. The crystal isn't polar, so an equal pressure on all sides gives no polarisation."]}, "run_times": {"this_property": ["r²SCAN+rVV10 finite-difference Γ-point phonons with their ground state, 2 runs (14 atoms): 99 s (4×4×4 k-mesh) and 6.3 min (256 k-points) on 16 vCPUs.", "r²SCAN DFPT permittivity and Born charges with their ground state (14 atoms, 4×4×4 k-mesh, further k-points of its own for the field's response): 34 s on 16 vCPUs (AMD EPYC).", "r²SCAN+rVV10 single point with Berry-phase polarisation (14 atoms, 5×5×5 k-mesh): 29 s on 4 vCPUs (Intel Xeon).", "r²SCAN+rVV10 single point with Berry-phase polarisation, 4 runs (14 atoms, 5×5×5 k-mesh): 19 to 28 s each on 16 vCPUs (Intel Xeon), summing to 94 s.", "Together these used 2.7 vCPU-hours."]}}